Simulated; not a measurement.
{"formula": "NbI5", "space_group": "P-1", "property": "an insulator's quasiparticle gap, with spin–orbit coupling", "method": {"name": "G₀W₀ with spin–orbit coupling, starting from the crystal as relaxed in r²SCAN+rVV10", "program": "dft", "run_in": "G₀W₀ with spin–orbit coupling", "as_run": ["G₀W₀ from r²SCAN, by the DFT code, on the structure that r²SCAN+rVV10 relaxed in the DFT code, with the screening's full dependence on frequency and without phonons. Each band edge is then moved as spin–orbit coupling moves it in r²SCAN."], "by_quantity": ["band gap, least direct gap: G₀W₀ from r²SCAN, plus r²SCAN's shift by spin–orbit coupling"], "in_general": "One step of many-body perturbation theory corrects the band edges, usually r²SCAN's. With elements beyond Ni, each then moves as spin–orbit coupling moves it in r²SCAN. Excitons and phonons are left out. On 23 heavy-atom crystals it missed measured gaps by 0.2 eV on average and 0.9 at worst, mostly too wide. Beyond those, CsF's was 0.8 too narrow. Copper's filled d levels make gaps about 1 eV too narrow, probably partly because our basis is incomplete. The DFT code calculates the quasiparticle levels, and r²SCAN's with and without the coupling. Our own scripts extrapolate the first in plane waves and k-points, interpolate them onto the crystal's denser bands, and add the coupling's effect.", "caveats": ["No parameter was fitted to measurement, but r²SCAN is G₀W₀'s usual start here because it came nearest to measured gaps in tests, which may have included this crystal."]}, "notes": ["G₀W₀ from r²SCAN, by the DFT code, on the structure that r²SCAN+rVV10 relaxed in the DFT code, with the screening's full dependence on frequency and without phonons. Each band edge is then moved as spin–orbit coupling moves it in r²SCAN."], "caution": "Some of these results are doubtful; see the notes after them.", "values": {"band_gap_by_G₀W₀_plus_r²SCAN's_shift_by_spin–orbit_coupling_in_eV": 1.25, "least_direct_gap_by_G₀W₀_plus_r²SCAN's_shift_by_spin–orbit_coupling_in_eV": 1.36, "excess_of_the_least_direct_gap_over_the_band_gap_by_G₀W₀_plus_r²SCAN's_shift_by_spin–orbit_coupling_in_eV": 0.11}, "structure": {"cell": {"a": 7.031, "b": 7.623, "c": 10.353, "alpha": 108.98, "beta": 90.95, "gamma": 116.28}, "sites": [["Nb", "2i", 0.1069, 0.2231, 0.2236], ["I", "2i", 0.0759, 0.8129, 0.558], ["I", "2i", 0.1272, 0.6113, 0.85], ["I", "2i", 0.2479, 0.1897, 0.9542], ["I", "2i", 0.3167, 0.0052, 0.2507], ["I", "2i", 0.4606, 0.592, 0.3369]], "relaxed_in": "r²SCAN+rVV10", "starting_structure": "a measured one from the Crystallography Open Database"}, "notes_on_the_results": {"notes": ["Band gap in G₀W₀, with spin–orbit coupling: 1.25 eV, indirect, from Γ to a point near k = (0.33, 0.17, −0.33). The least direct gap is 1.36 eV, at Γ. Here k is in the reciprocal axes of the conventional cell. Without the coupling the band gap is 1.53 eV. The steps and the error that follow are of that gap.", "In r²SCAN without rVV10, G₀W₀'s two edge states lie 0.87 eV apart. With bare exact exchange in place of r²SCAN's exchange and correlation they would lie 7.7 eV apart, so screening takes back 6.1 eV. The quasiparticles' weights Z are 0.70 at the top and 0.68 at the bottom.", "Convergence: 12 k-points, with the screening and the empty bands cut off at 100 eV, give an unconverged 1.55 eV. Extrapolating the mesh, from 4 and 12 points, changes that by +0.02 eV. Extrapolating the basis, by runs with harder PAW files and cutoffs of up to 260 eV on a coarser mesh, and by a remainder that is fitted to higher cutoffs in small cells, changes it by −0.04 eV. An edge lies between the mesh's points, where the correction is interpolated. The numerical error is about ±0.06 eV, mostly from the basis."], "on_the_method": {"caveats": ["An edge lies between the mesh's points, where the correction is interpolated. The numerical error is about ±0.06 eV, mostly from the basis."], "uncertainty_of_the_calculation": {"band gap": "0.06 eV"}}}, "run_times": {"this_calculation": ["G₀W₀@r²SCAN quasiparticle energies with their ground state, 3 runs (12 atoms): from 22 s (2 k-points, 1,147 bands, 100 eV screening cutoff) to 36 s (2 k-points, 1,227 bands, 105 eV screening cutoff) on 4 vCPUs (AMD EPYC), summing to 89 s.", "G₀W₀@r²SCAN quasiparticle energies with their ground state, 2 runs (12 atoms): 32 s (2 k-points, 2,322 bands, 165 eV screening cutoff) and 81 s (12 k-points, 1,147 bands, 100 eV screening cutoff) on 16 vCPUs.", "G₀W₀@r²SCAN quasiparticle energies with their ground state (12 atoms, 2 k-points, 4,496 bands, 260 eV screening cutoff): 2.4 min on 60 vCPUs (AMD EPYC).", "r²SCAN+rVV10 single point with band energies, 2 runs (12 atoms, 60 k-points): 7 s (bands at 3 k-points) and 8 s (bands at 6 k-points) on 16 vCPUs (AMD EPYC).", "r²SCAN single point (12 atoms, 24 k-points): 13 s on 4 vCPUs (AMD EPYC).", "r²SCAN single point (12 atoms, 90 k-points): 9 s on 16 vCPUs (AMD EPYC).", "r²SCAN single point with band energies, 4 runs (12 atoms, 60 k-points): from 9 s (bands at 15 k-points) to 19 s (bands at 190 k-points) on 16 vCPUs (AMD EPYC), summing to 49 s.", "r²SCAN+SOC single point with band energies (12 atoms, 48 k-points, with a search for the band edges over many further k-points): 31 s on 16 vCPUs (AMD EPYC).", "Together these used 3.5 vCPU-hours."]}}